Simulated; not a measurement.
{"formula": "SrGaAlSe4", "space_group": "P4/nbm", "property": "effective masses", "method": {"name": "r²SCAN+rVV10 without spin–orbit coupling or phonons, as the bare bands' conductivity masses, averaged over each edge's carriers at 300 K", "program": "The DFT code and BoltzTraP2 26.3.1", "known_error": "In our tests against HSE06 with spin–orbit coupling, r²SCAN's mean masses were 8% off for the electrons of 12 semiconductors and 13% off for the holes of nine, which were mostly too light."}, "notes": ["A carrier's mass is the harmonic mean over directions.", "The distance to the next band is the least at one k-point, among the states within 0.1 eV of the edge.", "Coordinates of k are in the reciprocal axes of the conventional cell.", "The remaining notes are on the crystal's structure and ground state.", "The gap in r²SCAN+rVV10 is typically 20 to 30% too narrow, by our tests."], "values": {"electron_mass_mₑ": 0.33, "electron_masses_by_direction_mₑ": {"in the ab plane": 0.47, "along c": 0.21}, "electron_density_of_states_mass_mₑ": 0.35, "effective_density_of_conduction_states_at_300_K_per_cm3": 5.3e+18, "conduction_bottom_at": "Z", "distance_to_the_next_conduction_band_eV": 1.78, "hole_mass_mₑ": 0.83, "hole_masses_by_direction_mₑ": {"in the ab plane": 0.72, "along c": 1.2}, "hole_density_of_states_mass_mₑ": 2.7, "effective_density_of_valence_states_at_300_K_per_cm3": 1.1e+20, "valence_top_at": "near k = (0.26, 0.26, 0)", "distance_to_the_next_valence_band_eV": 0.0}, "structure": {"origin_choice": 2, "cell": {"a": 7.733, "c": 6.201}, "sites": [["Sr", "2a", 0.25, 0.25, 0], ["Ga", "2d", 0.75, 0.25, 0.5], ["Al", "2c", 0.75, 0.25, 0], ["Se", "8m", 0.0814, 0.9186, 0.2468]], "relaxed_in": "r²SCAN+rVV10", "starting_structure": "a calculated one, made by putting other elements into a structure from the Materials Project or the Crystallography Open Database and relaxing it with the learned potential PET-OMat"}, "ground_state": {"method": "r²SCAN+rVV10", "program": "dft", "energy_above_hull_meV_per_atom": 8, "magnetic_order": "none"}, "run_times": {"this_property": ["r²SCAN+rVV10 single point with band energies, 6 runs (14 atoms, 36 k-points): from 8 s (bands at 26 k-points) to 26 s (bands at 320 k-points) on 16 vCPUs (AMD EPYC), summing to 1.9 min.", "r²SCAN+rVV10 single point with band energies (14 atoms, 36 k-points, bands at 1 k-point): 11 s on 4 vCPUs (AMD EPYC).", "BoltzTraP2, band interpolation and Boltzmann transport (14 atoms, 5 bands, 634 irreducible k-points): 13 s on 4 vCPUs (Intel Xeon).", "Together these used 32 vCPU-minutes."]}}